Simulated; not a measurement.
{"subject": "Diffusion of one Cu adatom on bare ZrN(100)", "series": ["Adatoms on bare ZrN(100), in which the adatom changes", "Cu adatoms on bare faces of compounds and semiconductors, in which the substrate changes"], "substrate": "The cell has Zr₃₆N₃₆ and one adatom, in 9.71 × 9.71 Å at 90°, and is 22.4 Å high. The slab was cut from the bulk crystal, with 4 atomic layers. The lowest 2 are held at the bulk's places. Its lattice constants are r²SCAN+rVV10's. The clean slab was relaxed in each semilocal method, also from one random shake, which found nothing lower by over 0.02 eV.", "method": {"r²SCAN+rVV10": "Plane-wave PAW in the DFT code, with a cutoff of 510 eV (the middle of a smooth one), 3 × 3 k-points centred on Γ, Gaussian smearing of 0.15 eV extrapolated to zero, and a dipole correction. Sites and saddles were run without spin, unless a test of each found a lower magnetic state. Each site and saddle is converged to 0.03 eV/Å on DFT's own forces, and each saddle's DFT curvature along its path is negative or nearly zero, unless a doubt says otherwise. Forces had an SCF tolerance of 1e-6 eV an atom, which is looser than the default. Each energy had the default, and the program's search for lower electronic states.", "rev-vdW-DF2": "Converged in the same way in the same cell, with a cutoff of 510 eV. r²SCAN+rVV10's points didn't give its barriers, so it had a search of its own, from those paths.", "RPBE": "Converged in the same way in the same cell, with a cutoff of 510 eV. r²SCAN+rVV10's points didn't give its barriers, so it had a search of its own, from those paths.", "search": "The learned potential PET-MAD-S v1.6.0, corrected to this case's 22 r²SCAN+rVV10 points, proposed the structures. From 6 unlike places it found 3 sites and traced 2 paths between sites. Exchange with the surface's atoms isn't covered. Every energy here is DFT's, but which sites a saddle joins, and the stability of each point in other directions, rest on that corrected potential.", "left_out": "The energies have no zero-point or thermal part, and no spin–orbit coupling. The cell is neutral, and the surface has no defects but those named."}, "known_errors": ["Against 87 measured barriers on flat faces, mostly of metals, r²SCAN+rVV10's median error is 26% (0.08 eV), more often too high than too low, which misses our mark of 20%. Between cases that share an adatom or a substrate and differ by over 0.1 eV, it has the right order in 169 of 186 pairs, with a mean error of 47% of the mean difference. The measurements have errors too, and those of different laboratories sometimes differ severalfold. Only 9 of them aren't on metals (Ge(001), Si(001), TiO2(110), graphene), and there the median error is 31% (0.09 eV), or 26% in PBEsol.", "Against 26 measured adsorption energies of metal atoms, nearly all on metals, r²SCAN+rVV10's median error is 26% (0.53 eV; always guessing the measured median gives 15%), and it binds too strongly in 21. That misses our mark of 10%.", "A harder search from other starts, begun on another potential, was made for 19 random cases of this sort (4 slower ones, on the less symmetric faces above all, had not ended, and may do worse). It changed 1 of 18 barriers by over 0.03 eV (+0.12 eV), and 3 more had a value in only one of the searches. Rearranged structures are only met by chance, and it met one over 0.1 eV below the usual search's lowest in 4 of those cases. In one its lowest site was 0.1 eV (3%) lower.", "Thicker or wider slabs of this sort weren't tried with an adatom."], "meanings": "An adsorption energy is from the clean slab and the free atom, and is negative where the atom binds. A barrier for hopping is the highest saddle on the lowest route that was found from the adatom's lowest site to a copy of it, less that site's energy. A structure counts as rearranged, and not as a site, if an atom of the slab has left its place, or if the adatom lies over 2 Å below where it would touch the slab from above (by covalent radii).", "doubts": ["Some of these results are doubtful; see the notes after them."], "energies_eV": {"barrier for hopping, in the easiest direction": {"r²SCAN+rVV10": 0.032, "rev-vdW-DF2": 0.07, "RPBE": 0.029}, "adsorption energy": {"r²SCAN+rVV10": -2.476, "rev-vdW-DF2": -2.246, "RPBE": -1.837}}, "agreement_between_methods": ["The barrier for hopping spans 0.041 eV among these 3 methods, or 94% of their mean size.", "The adsorption energy spans 0.639 eV among these 3 methods, or 29% of their mean size.", "They agree on the sign of each energy that more than one of them gives."], "rates_per_second": {"about": "At 25, 100, 250 and 400 °C, for crossing one copy of that saddle from the site that its barrier counts from, by transition-state theory with no tunnelling or recrossing. Every method takes r²SCAN+rVV10's prefactors, which treat the adatom alone, on a held slab, as a quantum harmonic oscillator. The prefactors haven't been checked against measurements, and an error of 0.1 eV in a barrier changes a rate 49-fold at 25 °C and 5.6-fold at 400 °C.", "hopping, in the easiest direction": {"prefactor": "1.6e12, 1.5e12, 1.5e12, 1.5e12 (from vibrations of 1.6, 1.6 and 4.0 THz at the site, and 1.8 and 3.6 THz across the saddle)", "note": "The barrier is under 3 kT from 25 °C in r²SCAN+rVV10, rev-vdW-DF2 and RPBE. The motion is then no longer by separate hops, and the rate is only a scale.", "r²SCAN+rVV10": "4.5e11, 5.7e11, 7.6e11, 8.9e11", "rev-vdW-DF2": "1.0e11, 1.8e11, 3.3e11, 4.6e11", "RPBE": "5.0e11, 6.3e11, 8.1e11, 9.4e11", "fastest_over_slowest": "4.9, 3.6, 2.5, 2"}}, "routes_in_r²SCAN+rVV10": {"barrier for hopping, in the easiest direction": "Routes of this height span the whole plane. On the corrected potential one of them has 4 moves, of 0.4, 1.4, 1.4 and 0.4 Å, and advances by (-3.2, 0.0) Å."}, "sites_and_saddles_in_r²SCAN+rVV10": {"lowest site": {"nearest_neighbours_A": "1 N at 2.05, 1 Zr at 2.83, 1 Zr at 2.84, 1 Zr at 3.19, 1 Zr at 3.20", "height_over_the_clean_slab's_outermost_atom_A": 1.86, "most_displaced_atom_of_the_slab": "N, by 0.16 Å", "adatom's_Bader_charge_e": -0.53, "adatom's_Hirshfeld_moment_muB": 0.0, "change_in_the_work_function_eV": 1.19, "atoms_around_the_adatom_A": "Cu 0.00 0.00 0.00; N -0.01 0.35 -2.02; Zr 1.62 -1.33 -1.91; Zr -1.63 -1.33 -1.91; Zr 1.62 1.93 -1.96; Zr -1.63 1.93 -1.96; N -0.01 -2.96 -1.91; N 3.24 0.31 -1.89; N -3.25 0.31 -1.89; N -0.01 3.55 -1.88"}, "saddle of the hop": {"energy_over_the_lowest_site_eV": 0.032, "nearest_neighbours_A": "1 N at 2.52, 2 Zr at 2.78", "height_over_the_clean_slab's_outermost_atom_A": 2.15, "most_displaced_atom_of_the_slab": "N, by 0.15 Å", "adatom's_Bader_charge_e": -0.55, "adatom's_Hirshfeld_moment_muB": 0.0, "change_in_the_work_function_eV": 0.9, "adatom's_rough_share_of_the_motion_along_the_path": 0.99, "atoms_around_the_adatom_A": "Cu 0.00 0.00 0.00; N 0.00 1.06 -2.28; Zr 1.60 -0.62 -2.18; Zr -1.61 -0.62 -2.18; N 0.00 -2.28 -2.24; Zr 1.62 2.62 -2.28; Zr -1.63 2.62 -2.28; N 3.24 1.00 -2.16; N -3.24 1.00 -2.16"}, "other site 1": {"energy_over_the_lowest_site_eV": 0.025, "nearest_neighbours_A": "1 Zr at 2.79, 1 Zr at 2.80", "height_over_the_clean_slab's_outermost_atom_A": 2.27, "most_displaced_atom_of_the_slab": "N, by 0.12 Å", "adatom's_Bader_charge_e": -0.55, "adatom's_Hirshfeld_moment_muB": 0.0, "change_in_the_work_function_eV": 0.79, "atoms_around_the_adatom_A": "Cu 0.00 0.00 0.00; Zr -0.02 1.59 -2.29; Zr -0.02 -1.61 -2.30; N 1.66 -0.01 -2.38; N -1.69 -0.01 -2.38; N 1.60 3.23 -2.27; N 1.60 -3.24 -2.27; N -1.63 3.22 -2.27; N -1.63 -3.24 -2.27"}}, "in_the_other_searches": {"rev-vdW-DF2": {"lowest site": {"nearest_neighbours_A": "2 Zr at 2.83", "size_of_the_adatom's_moment_muB": 0.0}, "saddle of the easiest hop": {"nearest_neighbours_A": "1 N at 2.09, 1 Zr at 2.84, 1 Zr at 3.02, 1 Zr at 3.08, 1 Zr at 3.26", "size_of_the_adatom's_moment_muB": 0.0}}, "RPBE": {"lowest site": {"nearest_neighbours_A": "1 Zr at 2.91, 1 Zr at 2.92", "size_of_the_adatom's_moment_muB": 0.0}, "saddle of the easiest hop": {"nearest_neighbours_A": "1 Zr at 2.70", "size_of_the_adatom's_moment_muB": 0.0}}}, "clean_surface": {"work_function_eV": {"r²SCAN+rVV10": 2.27, "rev-vdW-DF2": 2.72, "RPBE": 2.16}, "top_layer's_d_band_centre_from_the_Fermi_level_eV": {"r²SCAN+rVV10": {"Zr": 1.39}}}, "free_atom": {"moment_muB": {"r²SCAN+rVV10": 1.0, "rev-vdW-DF2": 1.0, "RPBE": 1.0}}, "notes_on_the_results": {"doubts": ["The search in rev-vdW-DF2 ended with a site or path that DFT hadn't converged and that might change a barrier.", "For the lowest site, saddle of the hop, other site 1 and clean slab, the program warned in r²SCAN+rVV10 that some electron density remains in the middle of the vacuum.", "For the lowest site, saddle of the hop and clean slab, the program warned in rev-vdW-DF2 that some electron density remains in the middle of the vacuum.", "For the lowest site, saddle of the hop and clean slab, the program warned in RPBE that some electron density remains in the middle of the vacuum."]}, "run_times": ["r²SCAN+rVV10 relaxation of a clean slab (72 atoms): 314 s on 16 vCPUs (AMD EPYC).", "search for sites and paths on the learned potential PET-MAD-S v1.6.0 (73 atoms): 60 s on 8 vCPUs (AMD EPYC).", "r²SCAN+rVV10 single points that steer the search in the DFT code, 3 runs (73 atoms): 38 to 113 s each on 16 vCPUs (AMD EPYC).", "search for sites and paths on the learned potential PET-MAD-S v1.6.0, corrected to the DFT points so far, 13 runs (73 atoms): 57 to 176 s each on 8 vCPUs (AMD EPYC, Intel Xeon).", "r²SCAN+rVV10 points that settle a minimum, and its search for lower states, in the DFT code, 3 runs (73 atoms): 358 to 401 s each on 16 vCPUs (AMD EPYC).", "r²SCAN+rVV10 points that settle a saddle, and its search for lower states, in the DFT code, 3 runs (73 atoms): 391 to 426 s each on 16 vCPUs (AMD EPYC).", "r²SCAN+rVV10 single point of a clean slab, with the search for lower states, in the DFT code (72 atoms): 300 s on 16 vCPUs (AMD EPYC).", "r²SCAN+rVV10 states of a free atom in the DFT code (1 atoms): 30 s on 8 vCPUs (AMD EPYC).", "r²SCAN+rVV10 single points for the adatom's vibrations in the DFT code, 2 runs (73 atoms): 154 to 172 s each on 16 vCPUs (AMD EPYC).", "rev-vdW-DF2 relaxation of a clean slab, 2 runs (72 atoms): 18 to 188 s each on 16 vCPUs (AMD EPYC).", "rev-vdW-DF2 single point of a clean slab, with the search for lower states, in the DFT code (72 atoms): 168 s on 16 vCPUs (AMD EPYC).", "rev-vdW-DF2 states of a free atom in the DFT code (1 atoms): 20 s on 8 vCPUs (AMD EPYC).", "rev-vdW-DF2 points that settle a minimum, and its search for lower states, in the DFT code, 3 runs (73 atoms): 178 to 358 s each on 16 vCPUs (AMD EPYC).", "rev-vdW-DF2 points that settle a saddle, and its search for lower states, in the DFT code, 5 runs (73 atoms): 148 to 260 s each on 16 vCPUs (AMD EPYC).", "rev-vdW-DF2 single points that steer the search in the DFT code (73 atoms): 82 s on 16 vCPUs (AMD EPYC).", "RPBE relaxation of a clean slab, 2 runs (72 atoms): 15 to 161 s each on 16 vCPUs (AMD EPYC).", "RPBE single point of a clean slab, with the search for lower states, in the DFT code (72 atoms): 232 s on 16 vCPUs (AMD EPYC).", "RPBE states of a free atom in the DFT code (1 atoms): 12 s on 8 vCPUs (AMD EPYC).", "RPBE points that settle a minimum, and its search for lower states, in the DFT code, 3 runs (73 atoms): 167 to 250 s each on 16 vCPUs (AMD EPYC).", "RPBE points that settle a saddle, and its search for lower states, in the DFT code, 3 runs (73 atoms): 76 to 195 s each on 16 vCPUs (AMD EPYC).", "RPBE single points that steer the search in the DFT code (73 atoms): 86 s on 16 vCPUs (AMD EPYC)."]}